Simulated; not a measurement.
{"formula": "PrCo12B6", "space_group": "R-3m", "property": "orbital make-up of the electronic states", "method": {"name": "r²SCAN, with Löwdin's projections of the states", "program": "our DFT code", "known_error": "In our tests on 61 crystals, our DFT code and VASP agreed within 0.05 eV on a centre and 1 point on a share nine times in ten, but another choice of orbitals often changes a share by 10 to 60% of itself, and typically moves a centre by 0.1 eV, or by 0.3 for an early metal's d and 0.7 for a metal's p."}, "notes": ["Our DFT code projects the states on free atoms' orbitals, made orthogonal by Löwdin's method, and our own script averages over energy, so counts and shares are approximate.", "A shell's centre is the mean energy of the middle 80% of its filled states, over all its element's atoms, and its marks are the means around their 10% and 90% points. Its count includes its share of the bonds, so a formally empty shell has one too.", "Energies are from the Fermi level, and states are counted down to −12 eV, or −17 for Pr 5d and B 2p. A shell may have gaps between its marks, so its centre is a mean and needn't be a level. Weight in a distant band can pull a mark far out, and the centre too.", "Densities of states are of both spins, and are converged to about 5%, except beside narrow peaks and in dips. Those at the Fermi level are averaged over about 0.1 eV, so beside a steep edge they take in its tail.", "The rest of the states lies in shells that aren't named, such as most elements' outer s, or in no orbital, as between the atoms. Most metals' empty p shells aren't projected on, so their neighbours' counts and shares take in part of that weight.", "The d shell of Pr is wide enough to take in part of the neighbours' states, so its weight in the filled states and at the Fermi level can be too high.", "The remaining notes are on the crystal's structure and ground state.", "Pr is calculated as trivalent, with its 4f electrons held in the core, so their moment and levels are left out. Its PAW file is pslibrary's, regenerated with an added f projector that was set by agreement with VASP.", "r²SCAN can give a metal moments that are too large, or that the real one lacks, and can choose the wrong order."], "values": {"filled_shells": {"Pr 5d": {"electrons_per_atom": 2.2, "centre_eV": -2.99, "lower_mark_eV": -7.5, "upper_mark_eV": -0.7}, "Co 3d": {"electrons_per_atom": 7.8, "centre_eV": -2.3, "lower_mark_eV": -4.8, "upper_mark_eV": -0.6}, "B 2p": {"electrons_per_atom": 2.7, "centre_eV": -4.33, "lower_mark_eV": -6.7, "upper_mark_eV": -1.9}}, "states_at_the_fermi_level_per_eV_per_atom": 0.54, "mean_states_per_eV_per_atom_in_ranges_from_the_fermi_level": {"−1.5 to 0 eV": 1.24, "−0.3 to 0 eV": 0.74, "0 to 0.3 eV": 0.48, "0 to 1.5 eV": 0.6}, "shares_at_the_fermi_level_percent": {"Co 3d": 79, "B 2p": 10, "Pr 5d": 3, "the rest": 8}, "states_at_the_fermi_level_per_eV_per_atom_of_its_element": {"Pr 5d": 0.3, "Co 3d": 0.68, "B 2p": 0.16}}, "structure": {"cell": {"a": 9.399, "c": 7.4}, "sites": [["Pr", "3a", 0, 0, 0], ["Co", "18g", 0.3663, 0, 0.5], ["Co", "18h", 0.0916, 0.9084, 0.37], ["B", "18h", 0.1475, 0.8525, 0.6233]], "relaxed_in": "r²SCAN", "starting_structure": "a calculated one from the Materials Project"}, "ground_state": {"method": "r²SCAN", "program": "our DFT code", "energy_above_hull_meV_per_atom": 0, "magnetic_order_without_4f_moments": "ferromagnetic"}, "notes_on_the_results": {"notes": ["Within 1.5 eV of the Fermi level the density of states, per eV and atom and averaged over about 0.1 eV, is highest (1.52) at the lower end of that range. Within 1.5 eV of the Fermi level it is lowest (0.41) at the upper end of that range."]}, "run_times": {"this_property": ["Our DFT code, r²SCAN single point with density of states (19 atoms, 7×7×7 k-mesh, 12×12×12 k-mesh for the density of states, spin-polarised): 66 s on 16 vCPUs (AMD EPYC)."]}}